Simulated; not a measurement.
{"formula": "CoP3", "space_group": "Im-3", "property": "the elastic constants, and the bulk, shear and Young's moduli", "method": {"name": "small strains, starting from the crystal as relaxed in revPBE+D3", "program": "our DFT code", "run_in": "revPBE+D3", "as_run": ["Our DFT code strained the relaxed crystal, in revPBE+D3."], "in_general": "The cell is strained slightly along each independent direction, its atoms are relaxed, and the elastic constants are read from the stresses, in the ground state's own method and magnetic order. The moduli are Hill's means for a dense polycrystal at 0 K. They say how a perfect crystal gives at first, and nothing of when it yields or breaks. Our DFT code, VASP or ABINIT gives the forces and stresses, and our own scripts fit the constants to them. Outside our DFT code they also relax the atoms, and they correct VASP's stress for its cutoff."}, "notes": ["Our DFT code strained the relaxed crystal, in revPBE+D3."], "structure": {"cell": {"a": 7.591}, "sites": [["Co", "8c", 0.25, 0.25, 0.25], ["P", "24g", 0, 0.1464, 0.3478]], "relaxed_in": "revPBE+D3", "starting_structure": "a measured one from the Crystallography Open Database"}, "values": {"bulk_modulus_in_GPa": 170, "shear_modulus_in_GPa": 126, "Young's_modulus_in_GPa": 303}, "notes_on_the_results": {"notes": ["Elastic constants in GPa (atoms relaxed under strains of about 2%): C₁₁ = 352, C₁₂ = 79.0, C₄₄ = 120.", "A polycrystal, by Hill's mean: bulk modulus 170 GPa, shear modulus 126 GPa, Young's modulus 303 GPa, Poisson's ratio 0.20."]}, "run_times": {"this_calculation": ["Our DFT code, revPBE+D3 relaxation in a fixed cell for the elastic constants, 2 runs (16 atoms, 11×11×11 k-mesh, 5 steps): 67 s to 4.8 min each on 16 vCPUs."]}}